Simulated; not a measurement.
{"formula": "AgMgScF6", "space_group": "P-31c", "property": "large polarons", "method": {"name": "r²SCAN, by Fröhlich's model and Feynman's solution of it, from the band masses, the Born charges and the vibrations at Γ", "program": "dft", "known_error": "In our tests on six simple semiconductors and halides, the electrons' coupling lay within 20% of the value that follows from measurements in five (listed by Devreese, arXiv:cond-mat/0004497) and was half of it in CuCl (whose measured phonon we took from memory), and holes, edges of d or f bands and compounds of Pb, Bi or Po weren't tested."}, "notes": ["Masses are in electron masses, at the polar phonons' energy from each band edge, and α is the Fröhlich coupling. The model leaves out short-range forces, which can trap a carrier whatever its α.", "The remaining notes are on the crystal's structure and ground state.", "r²SCAN puts Cu's and Ag's filled d levels too high, so such a compound's gap is typically 1 to 2 eV too narrow, and can close."], "structure": {"cell": {"a": 5.403, "c": 9.994}, "sites": [["Ag", "2b", 0, 0, 0], ["Mg", "2c", "1/3", "2/3", 0.25], ["Sc", "2d", "2/3", "1/3", 0.25], ["F", "12i", 0.0044, 0.3758, 0.1436]], "relaxed_in": "r²SCAN", "starting_structure": "a calculated one from the Alexandria database"}, "values": {"electron_frohlich_coupling": 4.25, "electron_polaron_binding_meV": 205, "electron_polaron_mass_m_e": 1.8, "hole_frohlich_coupling": null, "hole_polaron_binding_meV": null, "hole_polaron_mass_m_e": null, "mean_longitudinal_polar_phonon_meV": 45}, "ground_state": {"method": "r²SCAN", "program": "dft", "energy_above_hull_meV_per_atom": 52, "magnetic_order": "none"}, "notes_on_the_results": {"notes": ["ε∞ is 2.27 and ε₀ is 6.42, and 1/ε∞ − 1/ε₀, as a mean over directions, is 0.284. The longitudinal polar modes that screen most lie between 13 and 72 meV. One mean stands for them only roughly.", "Electrons, at Γ: the conductivity mass is 0.65, and α uses ⟨√m⟩² = 0.65. Summed over the polar modes, α is 4.25, and with a mean phonon of 45 meV the length √(ħ/2mω) is 11.3 Å. The polaron is bound by 205 meV, and its mass is 1.8.", "Holes, at M: the conductivity mass is 4.9, and α uses ⟨√m⟩² = 7.0. Summed over the polar modes, α is 13.75, and with a mean phonon of 46 meV the length √(ħ/2mω) is 3.5 Å. The polaron is bound by 1050 meV, and its mass is 7700. With the band's anisotropy, the coupling is taken to add to the polaron's mass as α = 17.45 would in a round band. By direction and band, the masses run from about 3.1 to 27 or more, so one mass stands for them only roughly. The polaron's binding and mass are unsure, since so strongly coupled a carrier may well trap itself and hop, which a large polaron's model doesn't describe. None of these numbers for the holes counts as a value, since in r²SCAN another valley at Γ, or a flat stretch of the band, lies within 0.05 eV of their edge, and the model leaves that out."]}, "run_times": {"this_property": ["r²SCAN DFPT Γ-point phonons, permittivity and Born charges with their ground state (18 atoms, 48 k-points, further k-points of its own for the field's response): 35 s on 16 vCPUs (AMD EPYC).", "r²SCAN single point with band energies, 2 runs (18 atoms, 48 k-points): 6 s (bands at 56 k-points) and 22 s (bands at 98 k-points) on 16 vCPUs.", "r²SCAN single point with band energies, 3 runs (18 atoms, 48 k-points): from 14 s (bands at 12 k-points) to 21 s (bands at 15 k-points) on 4 vCPUs (Intel Xeon), summing to 54 s.", "Together these used 20 vCPU-minutes."]}}